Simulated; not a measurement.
{"formula": "C17H15CdNO6", "space_group": "C2/c", "property": "Bader charges", "method": {"name": "r²SCAN+rVV10, with Bader's analysis of the density", "program": "our DFT code", "known_error": "In our tests on over 100 crystals, our DFT code's and VASP's mean charges of an element differed by 0.01 e in the median, and by about 0.3 e at most, in perchlorates, where our DFT code's match a calculation with all the electrons."}, "notes": ["Sites are numbered by element in the order of the structure's list, and are given only where an element's atoms differ by 0.05 e or more.", "A Bader charge is not an oxidation state: in a salt it's usually smaller, and in an alloy it also counts how the atoms share the space.", "Our own script averages the atoms' charges, and gives any maximum of the density on a bond between two like atoms of a non-metal or metalloid to those atoms.", "The remaining notes are on the crystal's structure and ground state.", "The gap in r²SCAN+rVV10 is typically 20 to 30% too narrow, by our tests."], "values": {"mean_charges_e": {"N": -1.34, "H": 0.08, "Cd": 1.35, "C": 0.36, "O": -1.21}, "charges_of_unlike_sites_e": {"H1": 0.09, "H2": 0.06, "H3": 0.08, "H4": 0.04, "H5": 0.06, "H6": 0.08, "H7": 0.11, "H8": 0.1, "C1": 0.01, "C2": -0.01, "C3": -0.03, "C4": 0.46, "C5": 0.46, "C6": -0.02, "C7": -0.01, "C8": 0.51, "C9": -0.02, "C10": 1.69, "O1": -1.11, "O2": -1.24, "O3": -1.27}, "mean_basin_volumes_Å3": {"N": 12.7, "H": 6.3, "Cd": 14.8, "C": 9.3, "O": 15.4}}, "structure": {"cell": {"a": 10.053, "b": 20.693, "c": 7.569, "beta": 107.81}, "sites": [["N", "4e", 0, 0.2457, 0.25], ["H", "4e", 0, 0.8518, 0.25], ["H", "8f", 0.0226, 0.256, 0.5958], ["H", "8f", 0.0243, 0.453, 0.5953], ["H", "8f", 0.1355, 0.4135, 0.9135], ["H", "8f", 0.1364, 0.2963, 0.9134], ["H", "8f", 0.2048, 0.0295, 0.2151], ["H", "8f", 0.2142, 0.2413, 0.3188], ["H", "8f", 0.2253, 0.1223, 0.3326], ["Cd", "4e", 0, 0.3556, 0.25], ["C", "4e", 0, 0.0396, 0.25], ["C", "4e", 0, 0.1105, 0.25], ["C", "4e", 0, 0.9041, 0.25], ["C", "8f", 0.0213, 0.4118, 0.8545], ["C", "8f", 0.0222, 0.2976, 0.8542], ["C", "8f", 0.1146, 0.0051, 0.2326], ["C", "8f", 0.1157, 0.0621, 0.7342], ["C", "8f", 0.12, 0.2124, 0.2893], ["C", "8f", 0.1244, 0.1458, 0.2925], ["C", "8f", 0.2428, 0.0969, 0.7223], ["O", "8f", 0.0298, 0.3545, 0.5799], ["O", "8f", 0.1619, 0.4363, 0.3128], ["O", "8f", 0.2464, 0.3433, 0.2469]], "relaxed_in": "r²SCAN+rVV10", "starting_structure": "a measured one from the Crystallography Open Database"}, "ground_state": {"method": "r²SCAN+rVV10", "program": "our DFT code", "energy_above_hull_meV_per_atom": 193, "magnetic_order": "none"}, "run_times": {"this_property": ["Our DFT code, r²SCAN+rVV10 single point with Bader charges (80 atoms, 60 k-points): 55 s on 16 vCPUs (AMD EPYC)."]}}